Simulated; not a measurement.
{"formula": "Cs2RbKF4", "space_group": "P2/m", "property": "relaxed structure and formation energy", "method": {"name": "r²SCAN", "program": "dft", "known_error": "On oxides and halides in our tests, it missed measured formation enthalpies by 0.07 eV per atom and volumes by 1% on average. Its competing phases and elements may have used any of our builds. Put on one zero, their energies agreed within 0.13 meV per atom in nine of ten, but about one magnetic run in fifty ended in another state."}, "notes": ["A learned potential took the relaxation's first steps, and DFT finished it. No distortion of lower symmetry was looked for, except any that an order of spins or orbitals brings, so the crystal may be unstable against one.", "The hull is built from a list of measured and predicted phases of these elements, in the same method. Most of those were relaxed by a learned potential and then loosely by DFT, which in a few left the potential's cell as it was.", "A label such as Cs1 counts that element's sites, in the structure's order.", "The formation energy is relative to bcc Cs, bcc Rb, bcc K and F₂ molecules.", "Our list of phases has no other structure of this formula, so none was compared.", "The gap of a halide in r²SCAN is typically 25 to 35% too narrow, by our tests."], "values": {"formation_energy_eV_per_atom": -2.861, "energy_above_hull_meV_per_atom": 17, "cohesive_energy_eV_per_atom": 3.67, "band_gap_eV": 6.3, "gap_is_direct": false, "least_direct_gap_eV": 6.35, "density_g_per_cm3": 4.08, "volume_Å3_per_atom": 23.75, "magnetic_order": "none", "dimensions_of_bonding": 3, "is_polar": false, "nearest_neighbours_Å": {"K–F": 2.75, "Rb–F": 2.81, "Cs–F": 2.94}, "neighbours": {"Cs1": "6 F (4 at 2.99 and 2 at 3.00 Å) [CsF₆ octahedron, angles 85 to 95°]", "Cs2": "6 F at 2.94 Å [CsF₆ octahedron, angles 85 to 95°]", "Rb": "6 F (4 at 2.81 and 2 at 2.82 Å) [RbF₆ octahedron, angles 85 to 95°]", "K": "6 F (2 at 2.75 and 4 at 2.76 Å) [KF₆ octahedron, angles 85 to 95°]", "F1": "1 K at 2.75 Å, 2 Rb at 2.81 Å and 3 Cs (2 at 2.94 and 1 at 3.00 Å)", "F2": "2 K at 2.76 Å, 1 Rb at 2.82 Å and 3 Cs (1 at 2.94 and 2 at 2.99 Å)"}, "lowest_mixture_of_other_formulas": [{"formula": "CsF", "space_group": "Fm-3m", "share_of_atoms": 0.5, "formation_energy_eV_per_atom": -2.856, "structure_is_from": "the Materials Project"}, {"formula": "KF", "space_group": "Fm-3m", "share_of_atoms": 0.25, "formation_energy_eV_per_atom": -2.929, "structure_is_from": "the Materials Project"}, {"formula": "RbF", "space_group": "Fm-3m", "share_of_atoms": 0.25, "formation_energy_eV_per_atom": -2.87, "structure_is_from": "the Materials Project"}], "energy_above_that_mixture_meV_per_atom": 17}, "structure": {"cell": {"a": 7.029, "b": 4.058, "c": 7.059, "beta": 109.35}, "sites": [["Cs", "1a", 0, 0, 0], ["Cs", "1e", 0.5, 0.5, 0], ["Rb", "1f", 0, 0.5, 0.5], ["K", "1g", 0.5, 0, 0.5], ["F", "2m", 0.2495, 0, 0.7275], ["F", "2n", 0.2645, 0.5, 0.2752]], "relaxed_in": "r²SCAN", "before_relaxation": {"source": "a calculated one from the Alexandria database", "space_group": "P2/m", "cell": {"a": 7.137, "b": 4.129, "c": 7.155, "beta": 109.14}, "sites": [["Cs", "1a", 0, 0, 0], ["Cs", "1e", 0.5, 0.5, 0], ["Rb", "1f", 0, 0.5, 0.5], ["K", "1g", 0.5, 0, 0.5], ["F", "2m", 0.2499, 0, 0.7308], ["F", "2n", 0.2638, 0.5, 0.2719]]}}, "notes_on_the_results": {"notes": ["No moments survive from a start with parallel spins.", "The band gap is indirect, from the zone-boundary point k = (0.5, 0.5, −0.5) to Γ. The least direct gap lies at Γ. Here k is in the reciprocal axes of the conventional cell."]}, "run_times": {"relaxation_and_ground_state": ["The learned potential PET-MAD, first guess at the structure, which DFT may not use (8 atoms): 13 s on 4 vCPUs (AMD EPYC).", "r²SCAN single point, 2 runs (8 atoms): 13 s (54 k-points, spin-polarised) and 16 s (224 k-points) on 4 vCPUs (Intel Xeon).", "r²SCAN relaxation (8 atoms, 54 k-points, 4 steps): 14 s on 4 vCPUs (Intel Xeon).", "r²SCAN single point with band energies, 2 runs (8 atoms, 54 k-points): 9 s (bands at 10 k-points) and 16 s (bands at 115 k-points) on 4 vCPUs (Intel Xeon).", "Together these used 5.4 vCPU-minutes."]}}